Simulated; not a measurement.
{"title": "HF breaking the last Si–Si back bond of (*Si)SiF₃, with H₂O as the proton's relay, on Si₀.₅Ge₀.₅(100)-(2×1), with one H on each dimer atom (after 2 HF), at site 2", "sort": "cleavage of the last back bond", "process": "chemical etching, by neutral molecules or atoms in a vacuum, with no ions, light or solvent", "equation": "(*Si)SiF₃ + HF(g) + H₂O(g) → *SiH + H₂O(g) + SiF₄(g)", "notation": "A star marks an atom that is bound to the rest of the solid, a dot a dangling bond, and (g) one molecule or atom in the gas.", "surface": "Si₀.₅Ge₀.₅(100)-(2×1), with one H on each dimer atom. On the reacting Si atom, F took the place of H. The surface had already been through (*Ge)(*GeH)(*Si)SiF + HF(g) → (*Ge)(*Si)SiF₂ + *GeH₂. Then came (*Ge)(*Si)SiF₂ + HF(g) → (*Si)SiF₃ + *GeH. Each earlier step gave the lowest such product that a search found, whatever its barrier.", "molecules": ["HF, hydrogen fluoride", "H₂O, water"], "series": [{"series": "A molecule breaks one of a surface atom's bonds (the etchant: HF; the surface: Si₀.₅Ge₀.₅(100)-(2×1), with one H on each dimer atom; the site: 2; the bond: to *Si (a back bond); the atom's end groups: F₃; the atom's bonds to the solid: 1; the earlier steps: 2 × HF)", "what_changes": "the proton's relay", "here": "H₂O"}, {"series": "A molecule breaks one of a surface atom's bonds (the etchant: HF; the proton's relay: H₂O; the atom's end groups: F₃; the atom's bonds to the solid: 1; the earlier steps: 2 × HF; the kind of bond: one to the solid)", "what_changes": "the surface and its site", "here": "Si₀.₅Ge₀.₅(100)-(2×1), with one H on each dimer atom; site 2; (*Si)SiF₃; bond to *Si (a back bond)"}, {"series": "A molecule breaks one of a surface atom's bonds (the etchant: HF; the proton's relay: H₂O; the surface: Si₀.₅Ge₀.₅(100)-(2×1), with one H on each dimer atom; the site: 2; the atom's end groups at first: F; the kind of bond: one to the solid; the earlier steps' gas: HF)", "what_changes": "the number of earlier steps on that atom, and where an atom has unlike bonds the one that breaks", "here": "2, (*Si)SiF₃, bond to *Si (a back bond)"}], "method": {"slab": "The slab was cut from the bulk crystal, with 7 atomic layers and an H-capped back. The lowest 2 layers and their H are held. For this record DFT relaxed all but the 32 held atoms of the slab's 84 (Ge₂₈Si₂₈H₂₅F₃), in a periodic cell of 11.07 by 11.07 Å at 90° (1.22 nm²) that is 27.5 Å high.", "dft": "Plane-wave PAW DFT, with a cutoff of 570 eV (around which the plane waves fade out), a 2×2 mesh of k-points shifted from Γ by 0.5 and 0.5 of a step, Gaussian smearing of 0.01 eV and a dipole correction. Each gas is one molecule in a box, at the same cutoff. Structures were converged on r²SCAN+rVV10's own forces, to 0.03 eV/Å unless a doubt says otherwise, by our optimiser, in which a learned potential only chooses the next point. Each energy is then a single point with a search for lower electronic states, magnetic ones included. The values in HSE06-D3(BJ), rev-vdW-DF2, RPBE and ωB97M-V are such single points on r²SCAN+rVV10's structures, and not those methods' own minima or saddles. RPBE has no dispersion term, so can put a state that dispersion binds, as it does a large adsorbed molecule, far too high.", "search": "Paths were searched with the potential PET-MAD (PET-MAD-S 1.6, learned from r²SCAN without spin), with D3(BJ) added. From 1 choice of reacting atoms it relaxed 152 poses with the bonds half made, tried to climb from 3 of them to saddles, and drove the bonds from 42 other starts, and found 5 paths, repeats included. 5 of the lowest paths were then tried in DFT. The record gives one that runs downhill from the gas if there is one, and otherwise the lowest, preferring those without side reactions. Each saddle has a negative curvature in DFT, and was followed down on both sides. A lower path, or another reaction altogether, may exist. Any barrier between the gas and the path's start wasn't searched for in DFT. Beside those counts, a second search from 22 new starts, with another learned potential, offered DFT two further paths. The path that is given came from it. The lowest product was also sought by a second search, from new starts.", "clusters": "A value “on a cluster” is the slab's in ωB97M-V, plus the named method's less ωB97M-V's on H12F4GeOSi4, which is cut from each structure around the reacting atoms, with H on its 8 cut bonds. A gas is its own cluster. Those runs are the DFT code's, all-electron and scalar-relativistic, with the functionals in x2c-TZVPPall with added diffuse functions, and with no counterpoise correction. CCSD(T) is on restricted Hartree–Fock orbitals, with a frozen core and frozen natural orbitals, in x2c-TZVPPall, and MP2 adds the step to x2c-QZVPPall with diffuse functions, without extrapolating. Whatever the cluster leaves out, such as most of a molecule's binding by dispersion, stays the hybrid's. As a test of the cut, the change from r²SCAN+rVV10 to ωB97M-V in the barrier differs by 0.12 eV between cluster and slab, or 10% of that value.", "zero_point_terms": "They are harmonic, from the vibrations of 14 atoms at and around the reacting bonds, with all the others held.", "warnings": "The optimiser's points go through the program's interface for dynamics, which can warn of a trajectory's energy whenever the search jumps to an unrelated structure. A real change of electronic state at a given structure shows against its single point, and is then listed as a doubt."}, "known_errors": ["Where 17 saddles from the same search were set against experiments, mostly for small molecules on silicon and metals, r²SCAN+rVV10's energy from the gas was off by 0.38 eV on average (70% of their mean size), and too low in 16. Against seven measured activation energies of eliminations from silanes, halodisilanes and germanes in the gas, r²SCAN+rVV10 with zero-point terms was off by 0.18 eV on average (8%), and missed our mark on the changes between like reactions (0.28 eV off, or about 100% of their mean size). On those molecules ωB97M-V (7%) and CCSD(T) (5%) met our marks. The highest step of one atom's removal didn't predict the measured activation energies of eight whole etches of Si and SiO₂, and missed our mark. Three of those, all by halogens or their atoms, had a stage for which no path to a stable product was found, and the other five were off by 0.8 eV on average (about 80%).", "In a random 44 steps with a whole barrier, a harder search from another seed moved that by a mean 0.04 eV (3%), and lowered no highest saddle by over 0.05 eV, but in two it found only a barrier 0.3 or 0.5 eV (5 or 48%) higher. Of eight with a partial or stray path, it lowered one by 1.05 eV (75% of those barriers' mean). Of 11 with no barrier, it gave a saddle in one. ", "Energies are electronic ones, extrapolated to no smearing, with no zero-point, thermal or entropy terms and no spin–orbit coupling. They hold for this slab and coverage, and the slab's size wasn't varied for this case.", "A surface that earlier steps prepared may not be in its lowest form. ", "The earlier steps leave the group in a pit, where its neighbours' new atoms can press on it, and its leaving relieves that strain. "], "doubts": ["The alloy is one random arrangement, with each layer half Ge and every dimer Si–Ge, whereas Ge gathers at a real face."], "reacting_bonds": {"mechanism_searched": "The reacting Si atom gains F, and the Si atom from which it parts gains H. The proton goes by way of H₂O, which takes it and gives up one of its own.", "site_and_mechanism": "by a relay", "bonds_to_form": ["Si49–F85", "O87–H86", "Si42–H88"], "bonds_to_break": ["F85–H86", "O87–H88", "Si49–Si42"]}, "outcome": "One saddle was found on the path.", "values": [{"quantity": "barrier", "definition": "The energy of the saddle less that of the adsorbed complex. The path itself starts 0.33 eV above the latter, and no barrier between those two was calculated.", "eV": {"r²SCAN+rVV10": 1.17, "CCSD(T) on a cluster": 1.52, "HSE06-D3(BJ)": 1.27, "rev-vdW-DF2": 1.21, "RPBE": 1.56, "ωB97M-V": 1.41}, "agreement": "The slab's 4 methods with dispersion span 0.24 eV, or 21% of r²SCAN+rVV10's value.", "zero_point_term_to_add_eV": {"r²SCAN+rVV10": 0.01}}, {"quantity": "saddle's energy from the gas", "definition": "The energy of the saddle less that of the reactants apart. It's negative where the saddle lies below the gas's level.", "eV": {"r²SCAN+rVV10": 0.37, "CCSD(T) on a cluster": 0.82, "HSE06-D3(BJ)": 0.56, "rev-vdW-DF2": 0.51, "RPBE": 1.27, "ωB97M-V": 0.69}, "agreement": "The slab's 4 methods with dispersion agree on the sign, and span 0.32 eV, or 86% of r²SCAN+rVV10's value. RPBE, without dispersion, has the same sign as r²SCAN+rVV10.", "zero_point_term_to_add_eV": {"r²SCAN+rVV10": 0.17}}, {"quantity": "reverse barrier", "definition": "The energy of the saddle less that of the path's end.", "eV": {"r²SCAN+rVV10": 2.47, "CCSD(T) on a cluster": 2.9, "HSE06-D3(BJ)": 2.4, "rev-vdW-DF2": 2.36, "RPBE": 2.88, "ωB97M-V": 2.75}, "agreement": "The slab's 4 methods with dispersion span 0.39 eV, or 16% of r²SCAN+rVV10's value.", "zero_point_term_to_add_eV": {"r²SCAN+rVV10": 0.07}}, {"quantity": "adsorption energy", "definition": "The energy of the adsorbed complex less that of the reactants apart. It's negative where the gas binds, before it reacts. Only places near the reacting sites were searched.", "eV": {"r²SCAN+rVV10": -0.8, "CCSD(T) on a cluster": -0.7, "HSE06-D3(BJ)": -0.71, "rev-vdW-DF2": -0.7, "RPBE": -0.29, "ωB97M-V": -0.72}, "agreement": "The slab's 4 methods with dispersion agree on the sign, and span 0.10 eV, or 13% of r²SCAN+rVV10's value. RPBE, without dispersion, has the same sign as r²SCAN+rVV10.", "zero_point_term_to_add_eV": {"r²SCAN+rVV10": 0.16}}, {"quantity": "reaction energy", "definition": "The energy of the products apart less that of the reactants apart. It's negative where the step releases energy. The surface after was relaxed from this path's end, and may not be in its lowest form.", "eV": {"r²SCAN+rVV10": -1.52, "CCSD(T) on a cluster": -1.58, "HSE06-D3(BJ)": -1.32, "rev-vdW-DF2": -1.42, "RPBE": -1.86, "ωB97M-V": -1.5}, "agreement": "The slab's 4 methods with dispersion agree on the sign, and span 0.20 eV, or 13% of r²SCAN+rVV10's value. RPBE, without dispersion, has the same sign as r²SCAN+rVV10.", "zero_point_term_to_add_eV": {"r²SCAN+rVV10": 0.02}}, {"quantity": "reaction energy before anything leaves", "definition": "The energy of the path's end less that of the reactants apart.", "eV": {"r²SCAN+rVV10": -2.1, "CCSD(T) on a cluster": -2.08, "HSE06-D3(BJ)": -1.84, "rev-vdW-DF2": -1.85, "RPBE": -1.61, "ωB97M-V": -2.06}, "agreement": "The slab's 4 methods with dispersion agree on the sign, and span 0.26 eV, or 12% of r²SCAN+rVV10's value. RPBE, without dispersion, has the same sign as r²SCAN+rVV10.", "zero_point_term_to_add_eV": {"r²SCAN+rVV10": 0.1}}, {"quantity": "desorption energy of what leaves", "definition": "The energy of the products apart less that of the path's end. It includes the surface's relaxation afterwards, and no barrier to it was searched for.", "eV": {"r²SCAN+rVV10": 0.57, "CCSD(T) on a cluster": 0.5, "HSE06-D3(BJ)": 0.52, "rev-vdW-DF2": 0.42, "RPBE": -0.25, "ωB97M-V": 0.56}, "agreement": "The slab's 4 methods with dispersion agree on the sign, and span 0.15 eV, or 26% of r²SCAN+rVV10's value. RPBE, without dispersion, has the opposite sign to r²SCAN+rVV10.", "zero_point_term_to_add_eV": {"r²SCAN+rVV10": -0.08}}], "rate_constants": {"about": "log₁₀ of rates in s⁻¹ over one saddle at one site, by harmonic transition-state theory. Each takes its method's energies, and r²SCAN+rVV10's quantum vibrations of the atoms that the zero-point terms cover, with those under 50 cm⁻¹ raised to that. The spread is that of the methods with dispersion. It isn't the whole error, since tunnelling, other paths, anharmonic motion and the other atoms' entropy are left out. None is given where a barrier is too low for the theory, or from a molecule that the method binds by under 3kT. They haven't been checked against measurements, and aren't rates of growth or etching.", "tables": [{"of": "From the adsorbed complex over the saddle. The molecule can desorb instead, so this doesn't rank gases by how readily they react.", "rates": [{"celsius": 25, "log10_per_second": {"r²SCAN+rVV10": -9.2, "CCSD(T) on a cluster": -15.1, "HSE06-D3(BJ)": -10.9, "rev-vdW-DF2": -10.0, "RPBE": -15.9, "ωB97M-V": -13.3}, "spread_in_decades": 5.9}, {"celsius": 250, "log10_per_second": {"r²SCAN+rVV10": -1.0, "CCSD(T) on a cluster": -4.4, "HSE06-D3(BJ)": -2.0, "rev-vdW-DF2": -1.5, "RPBE": null, "ωB97M-V": -3.4}, "spread_in_decades": 3.4}, {"celsius": 600, "log10_per_second": {"r²SCAN+rVV10": 3.2, "CCSD(T) on a cluster": 1.2, "HSE06-D3(BJ)": 2.7, "rev-vdW-DF2": 3.0, "RPBE": null, "ωB97M-V": 1.8}, "spread_in_decades": 2.0}]}, {"of": "Backwards from the path's end over the saddle. The molecule can desorb instead, so this doesn't rank gases by how readily they react.", "rates": [{"celsius": 25, "log10_per_second": {"r²SCAN+rVV10": -32.4, "CCSD(T) on a cluster": -39.6, "HSE06-D3(BJ)": -31.2, "rev-vdW-DF2": -30.5, "RPBE": null, "ωB97M-V": -37.1}, "spread_in_decades": 9.1}, {"celsius": 250, "log10_per_second": {"r²SCAN+rVV10": -14.3, "CCSD(T) on a cluster": -18.4, "HSE06-D3(BJ)": -13.6, "rev-vdW-DF2": -13.2, "RPBE": null, "ωB97M-V": -17.0}, "spread_in_decades": 5.2}, {"celsius": 600, "log10_per_second": {"r²SCAN+rVV10": -4.8, "CCSD(T) on a cluster": -7.2, "HSE06-D3(BJ)": -4.4, "rev-vdW-DF2": -4.1, "RPBE": null, "ωB97M-V": -6.4}, "spread_in_decades": 3.1}]}]}, "notes": ["Where two minima follow each other on the path, the saddle between them wasn't located. They can differ in conformation or in bonding.", "O87–H88 parted between intermediate 1 and the path's end, along a rough scan that rose by 0.03 eV at most and stayed below the highest saddle.", "A separate search over sites and conformers found no product of this equation alone that lies more than 0.05 eV below this path's.", "HSE06-D3(BJ)'s values are less sure, since the program warned of the saddle (dispersion reference change)."], "states": {"about": "All of these are r²SCAN+rVV10's, unless a key names another method. An atom's number is its place in the cell, and a bonded neighbour is any atom within about 1.3 times the sum of the covalent radii, which at a saddle can be a mere contact. Energies count from the surface before the step, with any arriving gas far away. An imaginary wavenumber is from DFT's curvature along a direction that the optimiser's model gave, so its size is a lower limit. Stiff vibrations are the harmonic ones above 1300 cm⁻¹, of the atoms around the reacting bonds alone. Bader's charges are left out where their basins were doubtful, and on a slab with covalent bonds between like atoms, where their signs can mislead. Löwdin's are on another scale, and are too positive by the electrons that their orbitals miss, as their mean shows. A slab's gap and edges are those of the whole thin slab at its k-points, surface states and underside included, so they aren't the material's own. Those points omit Γ, so they can overstate even the slab's gap, and serve only to compare states. Where a molecule has no bound empty level, its LUMO is a state of its box. The dipole is the whole cell's, and is positive where its positive end is on top.", "in_order": [{"state": "the surface before the step", "is": "a minimum", "lengths_Å": {"Si49–Si42": 2.33}, "stiff_vibrations_per_cm": [2084], "bonded_neighbours_Å": {"Si42": "Si49 2.33, Si34 2.38, Si37 2.39, Ge50 2.41", "Si49": "F81 1.58, F83 1.59, F80 1.59, Si42 2.33"}, "loewdin_charges_e": {"Si42": -0.05, "Si49": 1.65, "mean of all atoms": 0.03}, "gap_eV": {"r²SCAN+rVV10": 1.79, "HSE06-D3(BJ)": 2.2}, "band_edges_from_the_vacuum_eV": {"r²SCAN+rVV10": {"highest_filled": -5.34, "lowest_empty": -3.54}, "HSE06-D3(BJ)": {"highest_filled": -5.57, "lowest_empty": -3.37}}, "dipole_e_Å": -0.17}, {"state": "the first arriving gas", "is": "a molecule of HF", "lengths_Å": {"F85–H86": 0.92}, "stiff_vibrations_per_cm": [4095], "bonded_neighbours_Å": {"F85": "H86 0.92", "H86": "F85 0.92"}, "loewdin_charges_e": {"F85": -0.46, "H86": 0.53, "mean of all atoms": 0.04}, "homo_lumo_gap_eV": {"r²SCAN+rVV10": 9.73, "HSE06-D3(BJ)": 10.74}}, {"state": "the second arriving gas", "is": "a molecule of H₂O", "lengths_Å": {"O87–H88": 0.96}, "stiff_vibrations_per_cm": [1643, 3811, 3912], "bonded_neighbours_Å": {"O87": "H88 0.96, H89 0.96", "H88": "O87 0.96"}, "loewdin_charges_e": {"O87": -0.73, "H88": 0.43, "mean of all atoms": 0.04}, "homo_lumo_gap_eV": {"r²SCAN+rVV10": 7.22, "HSE06-D3(BJ)": 7.97}}, {"state": "the adsorbed complex", "is": "a minimum off the path, the lowest that was found with the gas whole, which may lie at another site", "energy_eV": -0.8, "lengths_Å": {"O87–H86": 1.57, "F85–H86": 0.96, "O87–H88": 0.96, "H89–F81": 1.92, "F85–Si51": 3.08}, "stiff_vibrations_per_cm": [1642, 2072, 3224, 3749, 3860], "bonded_neighbours_Å": {"Si51": "H74 1.48, Si43 2.34, Ge44 2.40, Ge56 2.44", "F81": "Si49 1.60", "F85": "H86 0.96", "H86": "F85 0.96", "O87": "H88 0.96, H89 0.97", "H88": "O87 0.96", "H89": "O87 0.97"}, "loewdin_charges_e": {"Si51": 0.25, "F81": -0.48, "F85": -0.51, "H86": 0.46, "O87": -0.66, "H88": 0.44, "H89": 0.43, "mean of all atoms": 0.03}, "gap_eV": {"r²SCAN+rVV10": 1.79, "HSE06-D3(BJ)": 2.2}, "dipole_e_Å": -0.05}, {"state": "the path's start", "is": "a minimum", "energy_eV": -0.47, "lengths_Å": {"Si49–F85": 2.47, "O87–H86": 1.47, "Si42–H88": 5.47, "F85–H86": 0.99, "O87–H88": 0.97, "Si49–Si42": 2.36}}, {"state": "the saddle", "is": "a saddle", "energy_eV": 0.37, "lengths_Å": {"Si49–F85": 1.62, "O87–H86": 1.0, "Si42–H88": 3.53, "F85–H86": 1.59, "O87–H88": 1.04, "Si49–Si42": 2.93}, "angles_deg": {"H86–F85–Si49": 109, "Si42–Si49–F85": 86, "F85–H86–O87": 164, "H88–O87–H86": 104, "O87–H88–Si42": 116, "Si49–Si42–H88": 60}, "imaginary_wavenumber_per_cm": 80, "stiff_vibrations_per_cm": [1616, 1689, 2038, 2468, 2862, 3243], "bonded_neighbours_Å": {"Si42": "Si34 2.40, Si37 2.41, Si49 2.93, Ge50 2.41", "Si49": "F80 1.58, F83 1.58, F81 1.59, F85 1.62, Si42 2.93", "F85": "Si49 1.62", "H86": "O87 1.00", "O87": "H86 1.00, H89 1.01, H88 1.04", "H88": "O87 1.04"}, "loewdin_charges_e": {"Si42": -0.24, "Si49": 1.96, "F85": -0.46, "H86": 0.44, "O87": -0.48, "H88": 0.39, "mean of all atoms": 0.03}, "gap_eV": {"r²SCAN+rVV10": 1.55, "HSE06-D3(BJ)": 1.95}, "dipole_e_Å": 0.11}, {"state": "intermediate 1", "is": "a minimum", "energy_eV": 0.14, "lengths_Å": {"Si49–F85": 1.59, "O87–H86": 0.98, "Si42–H88": 3.18, "F85–H86": 1.73, "O87–H88": 1.05, "Si49–Si42": 4.03}}, {"state": "the path's end", "is": "a minimum", "energy_eV": -2.1, "lengths_Å": {"Si49–F85": 1.56, "O87–H86": 0.96, "Si42–H88": 1.49, "F85–H86": 3.03, "O87–H88": 2.8, "Si49–Si42": 4.82}, "stiff_vibrations_per_cm": [1620, 2099, 2186, 3756, 3868], "bonded_neighbours_Å": {"Si42": "H88 1.49, Si37 2.35, Si34 2.37, Ge50 2.39", "Si49": "F85 1.56, F83 1.56, F80 1.57, F81 1.57", "F85": "Si49 1.56", "H86": "O87 0.96", "O87": "H86 0.96, H89 0.96", "H88": "Si42 1.49"}, "loewdin_charges_e": {"Si42": 0.17, "Si49": 2.13, "F85": -0.47, "H86": 0.43, "O87": -0.68, "H88": -0.09, "mean of all atoms": 0.03}, "gap_eV": {"r²SCAN+rVV10": 1.83, "HSE06-D3(BJ)": 2.23}, "dipole_e_Å": -0.07}, {"state": "the surface after the step", "is": "a minimum", "lengths_Å": {"Si42–H88": 1.49}, "stiff_vibrations_per_cm": [2069, 2186], "bonded_neighbours_Å": {"Si42": "H88 1.49, Si37 2.36, Si34 2.37, Ge50 2.39", "H88": "Si42 1.49"}, "loewdin_charges_e": {"Si42": 0.16, "H88": -0.06, "mean of all atoms": 0.03}, "gap_eV": {"r²SCAN+rVV10": 1.82, "HSE06-D3(BJ)": 2.23}, "band_edges_from_the_vacuum_eV": {"r²SCAN+rVV10": {"highest_filled": -5.07, "lowest_empty": -3.25}, "HSE06-D3(BJ)": {"highest_filled": -5.29, "lowest_empty": -3.06}}, "dipole_e_Å": 0.01}, {"state": "the first leaving gas", "is": "a molecule of H₂O", "lengths_Å": {"O87–H86": 0.96}, "stiff_vibrations_per_cm": [1642, 3812, 3914], "bonded_neighbours_Å": {"H86": "O87 0.96", "O87": "H89 0.96, H86 0.96"}, "loewdin_charges_e": {"H86": 0.43, "O87": -0.73, "mean of all atoms": 0.04}, "homo_lumo_gap_eV": {"r²SCAN+rVV10": 7.22, "HSE06-D3(BJ)": 7.97}}, {"state": "the second leaving gas", "is": "a molecule of SiF₄", "lengths_Å": {"Si49–F85": 1.56}, "bonded_neighbours_Å": {"Si49": "F83 1.56, F85 1.56, F81 1.56, F80 1.56", "F85": "Si49 1.56"}, "loewdin_charges_e": {"Si49": 2.19, "F85": -0.47, "mean of all atoms": 0.06}, "homo_lumo_gap_eV": {"r²SCAN+rVV10": 10.51, "HSE06-D3(BJ)": 11.53}}]}, "structures": {"about": "Positions in Å of the reacting groups and the atoms that hold them, with the vacuum along +z. The minima and saddles are r²SCAN+rVV10's. The slab is periodic in its plane, so two bonded atoms may be printed a cell apart.", "the path's start": "Si34 5.56 8.35 12.65; Si37 8.18 5.49 12.56; Si42 6.99 6.99 14.01; Si49 5.97 6.83 16.13; Ge50 8.94 7.90 15.10; F80 5.53 8.36 16.29; F81 6.93 6.62 17.37; F83 4.63 6.06 16.51; F85 6.75 4.50 15.96; H86 6.26 3.99 16.65; O87 5.43 3.30 17.65; H88 4.52 3.62 17.53; H89 5.38 2.34 17.50", "the saddle": "Si34 5.61 8.30 12.69; Si37 8.13 5.56 12.55; Si42 6.85 6.84 14.13; Si49 5.52 7.29 16.70; Ge50 8.85 7.81 15.10; F80 5.95 8.71 16.16; F81 4.93 7.76 18.10; F83 4.27 6.50 16.14; F85 6.62 6.26 17.31; H86 6.07 4.77 17.13; O87 5.76 3.91 16.75; H88 5.33 4.16 15.84; H89 6.62 3.42 16.54", "the path's end": "Si34 5.54 8.34 12.62; Si37 8.26 5.52 12.40; Si42 7.04 6.95 13.82; Si49 5.20 8.10 18.12; Ge50 8.83 7.82 15.14; F80 5.50 8.22 16.58; F81 4.38 9.40 18.47; F83 4.25 6.90 18.46; F85 6.47 8.16 19.02; H86 6.69 5.28 18.11; O87 6.65 6.00 17.48; H88 6.23 6.08 14.71; H89 6.36 5.59 16.65"}, "run_times": ["r²SCAN+rVV10 relaxation, with the learned potential PET-MAD choosing the steps, 15 runs (80 to 89 atoms): 38 to 360 s each on 16 vCPUs (AMD EPYC, Intel Xeon).", "r²SCAN+rVV10 single point, with a search for lower electronic states, 19 runs (80 to 89 atoms): 70 to 174 s each on 16 vCPUs (AMD EPYC, Intel Xeon).", "search for the lowest product with the learned potential PET-MAD and D3(BJ), 4 runs (82 to 89 atoms): 75 to 285 s each on 16 vCPUs (AMD EPYC, Intel Xeon).", "r²SCAN+rVV10 relaxation of a molecule in the DFT code, with the learned potential PET-MAD choosing the steps, 5 runs (2 to 5 atoms): 11 to 25 s each on 8 vCPUs (AMD EPYC, Intel Xeon).", "r²SCAN+rVV10 single point of a molecule in the DFT code, with a search for lower electronic states, 5 runs (2 to 5 atoms): 12 to 31 s each on 8 vCPUs (AMD EPYC, Intel Xeon).", "relaxations with the learned potential PET-MAD and D3(BJ) (84 atoms): 229 s on 8 vCPUs (AMD EPYC).", "search for the step's paths with the learned potential PET-MAD and D3(BJ) (89 atoms): 6,167 s on 16 vCPUs (AMD EPYC).", "starts for a second search with the learned potential PET-MAD and D3(BJ) (89 atoms): 269 s on 8 vCPUs (AMD EPYC).", "searches for saddles and their ends with a learned potential, and not DFT (89 atoms): 304 s on one shared H100.", "single points on a second search's paths with the learned potential PET-MAD and D3(BJ) (89 atoms): 63 s on 4 vCPUs (Intel Xeon).", "r²SCAN+rVV10 search for saddles and their ends in the DFT code, with the learned potential PET-MAD choosing the steps (89 atoms): 1,987 s on 16 vCPUs (Intel Xeon).", "first guesses at the step's saddles with the learned potential PET-MAD and D3(BJ) (86 atoms): 228 s on 16 vCPUs (Intel Xeon).", "relaxations with a learned potential, and not DFT (81 atoms): 14 s on one shared H100.", "checks of the proposed structures with the learned potential PET-MAD and D3(BJ) (86 atoms): 32 s on 8 vCPUs (AMD EPYC).", "rev-vdW-DF2 single point of a molecule in the DFT code, with a search for lower electronic states, 4 runs (2 to 5 atoms): 9 to 17 s each on 8 vCPUs (AMD EPYC).", "RPBE single point of a molecule in the DFT code, with a search for lower electronic states, 4 runs (2 to 5 atoms): 5 to 10 s each on 8 vCPUs (AMD EPYC).", "HSE06-D3(BJ) single point of a molecule in the DFT code, with a search for lower electronic states, 4 runs (2 to 5 atoms): 11 to 16 s each on 8 vCPUs (AMD EPYC).", "ωB97M-V single point of a molecule in the DFT code, with a search for lower electronic states, 4 runs (2 to 5 atoms): 28 to 40 s each on 8 vCPUs (AMD EPYC).", "rev-vdW-DF2 single point, with a search for lower electronic states (84 atoms): 56 s on 16 vCPUs (AMD EPYC).", "RPBE single point, with a search for lower electronic states (84 atoms): 63 s on 16 vCPUs (AMD EPYC).", "HSE06-D3(BJ) single point, with a search for lower electronic states (84 atoms): 18 s on one H200.", "ωB97M-V single point, with a search for lower electronic states (84 atoms): 61 s on one H200.", "rev-vdW-DF2 single points on 4 structures in the DFT code, with a search for lower electronic states (89 atoms): 243 s on 16 vCPUs (AMD EPYC).", "RPBE single points on 4 structures in the DFT code, with a search for lower electronic states (89 atoms): 179 s on 16 vCPUs (AMD EPYC).", "HSE06-D3(BJ) single points on 4 structures in the DFT code, with a search for lower electronic states (89 atoms): 73 s on one H200.", "ωB97M-V single points on 4 structures in the DFT code, with a search for lower electronic states (89 atoms): 219 s on one H200.", "r²SCAN+rVV10 force constants by finite differences in the DFT code, 5 runs (81 to 89 atoms): 310 to 3,697 s each on 16 vCPUs (AMD EPYC, Intel Xeon).", "r²SCAN+rVV10 force constants by finite differences in the DFT code, 4 runs (2 to 5 atoms): 25 to 86 s each on 8 vCPUs (AMD EPYC).", "single points of a molecule or a capped cluster in HSE06-D3(BJ), ωB97M-V, r²SCAN+rVV10, in a triple-zeta basis, in the DFT code, 9 runs (2 to 22 atoms): 3 to 98 s each on 8 vCPUs (AMD EPYC, Intel Xeon).", "CCSD(T) of a molecule or a capped cluster in a triple-zeta basis, with MP2 in a quadruple-zeta one, in the DFT code (17 atoms): 86 s on 16 vCPUs (Intel Xeon 6975P-C).", "CCSD(T) of a molecule or a capped cluster in a triple-zeta basis, with MP2 in a quadruple-zeta one, in the DFT code, 5 runs (2 to 14 atoms): 4 to 119 s each on 8 vCPUs (AMD EPYC, Intel Xeon).", "CCSD(T) of a molecule or a capped cluster in a triple-zeta basis, with MP2 in a quadruple-zeta one, in the DFT code, 3 runs (22 atoms): 140 to 390 s each on 32 vCPUs (Intel Xeon)."]}